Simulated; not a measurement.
{"formula": "MgSnP2", "space_group": "I-42d", "property": "Bader charges", "method": {"name": "r²SCAN, with Bader's analysis of the density", "program": "our DFT code", "known_error": "In our tests on over 100 crystals, our DFT code's and VASP's mean charges of an element differed by 0.01 e in the median, and by about 0.3 e at most, in perchlorates, where our DFT code's match a calculation with all the electrons."}, "notes": ["A Bader charge is not an oxidation state: in a salt it's usually smaller, and in an alloy it also counts how the atoms share the space.", "Our own script averages the atoms' charges, and gives any maximum of the density on a bond between two like atoms of a non-metal or metalloid to those atoms.", "The values leave out spin–orbit coupling.", "The remaining notes are on the crystal's structure and ground state.", "The gap in r²SCAN is typically 20 to 30% too narrow, by our tests."], "structure": {"cell": {"a": 5.901, "c": 11.494}, "sites": [["Mg", "4a", 0, 0, 0], ["Sn", "4b", 0, 0, 0.5], ["P", "8d", 0.2538, 0.25, 0.125]], "relaxed_in": "r²SCAN", "starting_structure": "a calculated one from the Materials Project"}, "values": {"mean_charges_e": {"Mg": 1.62, "Sn": 1.05, "P": -1.34}, "mean_basin_volumes_Å3": {"Mg": 6.9, "Sn": 22.4, "P": 35.4}}, "ground_state": {"method": "r²SCAN", "program": "our DFT code", "energy_above_hull_meV_per_atom": 0, "magnetic_order": "none"}, "run_times": {"this_property": ["Our DFT code, r²SCAN single point with Bader charges (8 atoms, 200 k-points): 11 s on 4 vCPUs (AMD EPYC)."]}}